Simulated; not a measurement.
{"formula": "AgCuHgGeS4", "space_group": "I-4", "property": "point defect", "of": {"defect": "Sr on Ag's site"}, "method": {"name": "DD-RSH-CAM supercell at one k-point, with the atoms held where r²SCAN left them after a search in PBEsol, and corrected for its size", "program": "VASP 6.6.1, with our DFT code for the band gap and the permittivities, and pydefect 0.10.1 for the correction", "known_error": "Seventeen donors' levels were 0.19 eV from measured ones on average, but the six deeper than 0.1 eV were 0.4 off and the worst 1.7."}, "notes": ["Those differ slightly, which adds to the error of any difference between the runs, and can by itself fail a check.", "Charges from +1 to −1 were calculated, in a supercell of 48 atoms whose images lie 10.4 Å apart. There, at one mean-value k-point, away from Γ, VASP relaxed eight defect structures with PBEsol, and then, with r²SCAN, the best at each charge that the defect held. A relaxation stops, often at its first step in the second functional, once it is predicted to gain under 4 meV more in the first or 8 meV in the second, and that gain is counted. One that runs out of steps may have up to 50 meV left. The size correction (after Kumagai and Oba) uses a static permittivity of 11.8 to 16.1 by axis, from our DFT code's perturbation theory with r²SCAN. That functional gives this crystal a direct gap of only 0.28 eV, so the permittivity is a rough one, from a coarse k-mesh that avoids the points of high symmetry.", "Only the nearest neighbours are listed, so longer bonds may be left out.", "A shallow level's depth isn't the hybrid's own, since the model takes its mass and permittivity from the study in r²SCAN.", "The remaining notes are on the crystal's structure and ground state.", "r²SCAN puts Cu's and Ag's filled d levels too high, so such a compound's gap is typically 0.6 to 1.1 eV too narrow, and can close."], "caution": "Some of these results are doubtful; see the notes after them.", "structure": {"cell": {"a": 5.632, "c": 10.804}, "sites": [["Ag", "2a", 0, 0, 0], ["Cu", "2b", 0, 0, 0.5], ["Hg", "2c", 0, 0.5, 0.25], ["Ge", "2d", 0, 0.5, 0.75], ["S", "8g", 0.2051, 0.2579, 0.6237]], "relaxed_in": "r²SCAN", "starting_structure": "a calculated one from the Open Quantum Materials Database"}, "values": {"host_band_gap_eV": 1.34, "stable_charges": [1, 0], "transition_levels": [{"charges": "+1/0", "above_valence_band_eV": 1.34, "below_conduction_band_eV": 0.0, "kind": "shallow donor"}]}, "ground_state": {"method": "r²SCAN", "program": "our DFT code", "energy_above_hull_meV_per_atom": 6, "magnetic_order": "none"}, "notes_on_the_results": {"notes": ["VASP then ran DD-RSH-CAM on two of the defect's structures and on the perfect cell, with the atoms held. Those are the states that were stable in r²SCAN or might become so, and the hybrid hasn't tested any other charge. The valence-band top is the perfect cell's highest level, moved by r²SCAN's step from its k-point to the true top, and the gap of 1.3 eV is DD-RSH-CAM's by our DFT code. These values leave out spin–orbit coupling, which narrows the ground state's gap by 0.03 eV. DD-RSH-CAM's share of exact exchange falls from 100% at short range to 10% at long range, which is the inverse of the crystal's electronic permittivity, and is half way between at 0.4 Å. In our tests DD-RSH-CAM gives Cu₂O its measured gap, but makes those of CuCl, CuBr and CuI 0.5 to 0.8 eV too wide.", "As the Fermi level rises through the gap, the defect's charge goes from +1 to 0. (+1/0) is shallow: no deeper state of its electron was found, and a hydrogen-like model with a calculated band mass of 0.12 free-electron masses binds it by under 0.01 eV. No negative state was found to be stable in the gap.", "Counting from the valence-band top, the study from r²SCAN's energies, in HSE06's gap of 1.0 eV, has (+1/0) shallow, under 0.01 eV from the conduction-band bottom by a hydrogen-like model.", "At a charge of +1, it has 4 S at 2.78 Å, where Ag had 4 S at 2.53 Å.", "In DD-RSH-CAM some of the charge is in a band at a charge of 0, so that state is left out.", "At a charge of −1 the extra electrons spread widely from each of the search's usual starting structures that settled in PBEsol, whose conduction band lies too low. So three distorted starting structures were relaxed again at a k-point where that band lies 0.40 eV higher. The lowest structure that kept those electrons localised was relaxed in r²SCAN at the usual k-point, and kept them there too.", "These further numbers aren't settled. A state at a charge of 0 isn't counted, since some of the charge is in a band. If it is counted, then by DD-RSH-CAM's own states, at +1 and 0, (+1/0) lies 0.71 eV inside the conduction band. The energy of so spread an electron depends on the cell. At its one k-point, the perfect crystal's lowest empty level lies 1.00 eV above the conduction-band bottom, and the electron gains up to 0.19 eV by exchange with itself."]}, "run_times": {"this_property": ["Our DFT code, r²SCAN DFPT permittivity and Born charges with their ground state (8 atoms, 245 k-points, 9×9×9 k-mesh for the density and further k-points of its own for the field's response): 2.2 min on 4 vCPUs (AMD EPYC 9R45).", "Our DFT code, RPA@r²SCAN dielectric matrix at one q-point with its ground state (8 atoms, 4 k-points, 715 empty bands, 150 eV screening cutoff): 7 s on 16 vCPUs (AMD EPYC).", "Our DFT code, DD-RSH-CAM single point (8 atoms, 5×5×5 k-mesh): 43 s on 16 vCPUs (AMD EPYC).", "Our DFT code, DD-RSH-CAM's screened stand-in single point with band energies (8 atoms, 5×5×5 k-mesh, bands at 1 k-point): 99 s on 16 vCPUs (AMD EPYC).", "Our DFT code, r²SCAN single point (8 atoms, 4×4×4 k-mesh): 8 s on 4 vCPUs (Intel Xeon Platinum 8488C).", "Our DFT code, HSE06 single point with band energies (8 atoms, 5×5×5 k-mesh, bands at 1 k-point): 70 s on 16 vCPUs (AMD EPYC).", "Our DFT code, r²SCAN single point with band energies (8 atoms, 5×5×5 k-mesh, bands at 4 k-points): 10 s on 4 vCPUs (AMD EPYC).", "Our DFT code, r²SCAN DFPT permittivity and Born charges with their ground state (8 atoms, 4×4×4 k-mesh): 6.6 min on 4 vCPUs (AMD EPYC).", "Our DFT code, r²SCAN DFPT Γ-point phonons with their ground state (8 atoms, 4×4×4 k-mesh): 6.0 min on 16 vCPUs (AMD EPYC).", "pydefect, finite-size charge corrections, 9 runs: 2 to 3 s each on 4 vCPUs (AMD EPYC), summing to 21 s.", "Its runs, timed or not, include those on the perfect crystal, and the semilocal search for the defect's structures."]}}